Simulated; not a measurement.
{"formula": "BaCu4VO(PO4)4", "space_group": "P42_12", "property": "refractive index and optical absorption", "method": {"name": "r²SCAN+U by independent particles, moved to HSE06's gap, without excitons, local fields, phonons or spin–orbit coupling", "program": "dft", "known_error": "We have no test on magnets, and in our tests on 54 other crystals with direct gaps over 1.2 eV, it missed the refractive index measured below the gap by 3% on average."}, "notes": ["The onsets share the error of HSE06's gap. In our tests on 44 magnetic insulators of 3d metals, HSE06 missed the measured gap, mostly an edge of absorption, by 0.7 eV on average, and was usually too wide.", "The remaining notes are on the crystal's structure and ground state.", "r²SCAN+U can choose the wrong magnetic order, or give one to a crystal that really has none."], "caution": "Some of these results are doubtful; see the notes after them.", "values": {"refractive_index_at_long_wavelengths": 1.81, "electronic_permittivity": 3.27, "refractive_index_at_589_nm": 1.86, "refractive_index_at_589_nm_by_polarisation": {"across c": 1.86, "along c": 1.85}, "birefringence_at_long_wavelengths": 0.009, "birefringence_at_589_nm": 0.005, "abbe_number": 18, "onset_of_direct_absorption_at_1_per_μm_eV": 3.37, "onset_above_band_gap_eV": 0.01, "onset_of_direct_absorption_at_10_per_μm_eV": 3.37, "direct_absorption_at_589_nm_per_μm": 0, "efficiency_of_an_ideal_solar_cell_0.5_μm_thick_by_direct_absorption_percent": 1.3}, "structure": {"cell": {"a": 9.558, "c": 7.192}, "sites": [["Ba", "2a", 0, 0, 0], ["Cu", "8g", 0.0167, 0.2653, 0.4048], ["V", "2c", 0, 0.5, 0.9782], ["P", "8g", 0.1865, 0.7221, 0.7378], ["O", "2c", 0, 0.5, 0.2048], ["O", "8g", 0.0986, 0.6695, 0.9008], ["O", "8g", 0.1197, 0.8409, 0.2722], ["O", "8g", 0.1329, 0.6532, 0.5525], ["O", "8g", 0.1584, 0.1836, 0.2438]], "relaxed_in": "r²SCAN+U (U = 1 eV on V)", "starting_structure": "a measured one from the Crystallography Open Database"}, "ground_state": {"method": "r²SCAN+U", "program": "dft", "energy_above_hull_meV_per_atom": 0, "magnetic_order": "antiferromagnetic"}, "notes_on_the_results": {"notes": ["Every transition is moved up by 2.23 eV, which makes the least direct gap 3.37 eV, as in HSE06. That is also its band gap, to within 0.02 eV.", "The transition across r²SCAN+U's least direct gap is weak: its Kane energy 2|p|²/m is 0.03 eV, as a mean over polarisations (0.05 across c and 0.00 along c). That is summed over the 2 transitions within about 0.03 eV of the lowest. No transition at that point up to 3.0 eV higher has a mean Kane energy of 1 eV. But absorption is strong just above that gap, so the transition across the least direct gap doesn't describe the edge.", "Up to 10 eV, the mean ε₂, smoothed, has 6 peaks, of which the lowest in energy and the most prominent are 1.9 at 3.5 eV, 1.2 at 4.3 eV, 1.5 at 6.0 eV and 1.4 at 8.6 eV.", "The shift exceeds the gap that it corrects, so the strength of the absorption near the edge is uncertain. Where that absorption is strong, the index is uncertain too, even at long wavelengths. In a magnet one shift for all transitions is crude, and those within an ion's own shell, which colour many such crystals, are missing. Its magnetic order, with its orbitals, has less symmetry than the given structure, and so adds to any difference between polarisations. Domains, or warmth, would average that part out.", "The order of its spins splits polarisations that the given structure makes alike, so the spread of the onsets is unsure, and the birefringence may owe something to that order.", "The remaining notes are on the crystal's structure and ground state.", "The crystal has moments on Cu, which has no U, and in our tests on such compounds the gap in r²SCAN+U was typically a third of HSE06's."]}, "run_times": {"this_property": ["HSE06 single point with band energies (108 atoms, 4 k-points, bands at 1 k-point, spin-polarised): 4.7 min on 32 vCPUs (AMD EPYC).", "r²SCAN+U single point with independent-particle optics (108 atoms, 32 k-points, 333 empty bands, spin-polarised): 2.0 h on 32 vCPUs (AMD EPYC).", "r²SCAN+U single point with independent-particle optics (108 atoms, 32 k-points, 1 k-point for the optics, 173 empty bands, spin-polarised): 16 min on 16 vCPUs (AMD EPYC).", "Together these used 71 vCPU-hours."]}}